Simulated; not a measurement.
{"formula": "K2AuInCl6", "space_group": "P1", "property": "spin–orbit splittings at the band edges", "method": {"name": "r²SCAN with spin–orbit coupling", "program": "dft", "known_error": "In our tests on 11 semiconductors with no atom heavier than tellurium, r²SCAN's split-off energies were typically 5% under the measured ones (in Carrier and Wei, arXiv:cond-mat/0403409), while its gaps are usually too narrow, and its spin splittings have had only one test against measurement (Sakano et al., arXiv:1205.3005)."}, "notes": ["The bands, and so the gap, were made self-consistent with spin–orbit coupling, with no atom moved.", "Coordinates of k are in the reciprocal axes of the conventional cell.", "The remaining notes are on the crystal's structure and ground state.", "In our tests on compounds of Rh, Ir, Pd, Pt or Au with oxygen or a halogen, the gap in r²SCAN+rVV10 was typically 30 to 50% narrower than HSE06's, which may itself be too wide.", "With spin–orbit coupling a gap in r²SCAN+rVV10 is usually too narrow, so it needn't be nearer the real one than the gap without."], "caution": "The crystal's structure or ground state is in some doubt; see the notes after the results.", "structure": {"cell": {"a": 7.486, "b": 7.47, "c": 7.147, "alpha": 90.59, "beta": 119.11, "gamma": 121.97}, "sites": [["K", "1a", 0, 0, 0], ["K", "1a", 0.0726, 0.5268, 0.5622], ["Au", "1a", 0.7431, 0.9671, 0.4333], ["In", "1a", 0.5155, 0.2757, 0.7417], ["Cl", "1a", 0.401, 0.4594, 0.466], ["Cl", "1a", 0.4132, 0.4082, 0.962], ["Cl", "1a", 0.5091, 0.0833, 0.411], ["Cl", "1a", 0.5645, 1.014, 0.931], ["Cl", "1a", 0.9828, 0.5682, 0.954], ["Cl", "1a", 1.0122, 0.8977, 0.4512]], "relaxed_in": "r²SCAN+rVV10", "starting_structure": "a calculated one from the Alexandria database"}, "values": {"r²SCAN_gap_without_the_coupling_eV": 3.24, "r²SCAN_gap_with_the_coupling_eV": 3.04, "valence_top_at": "near k = (0.42, 0, −0.63)", "conduction_bottom_at": "near k = (0.02, −0.02, 0)", "valence_spin_splitting_meV": 93, "conduction_spin_splitting_meV": 6, "conduction_spin_splitting_coefficient_α_eV_Å": 0.17}, "ground_state": {"method": "r²SCAN+rVV10", "program": "dft", "energy_above_hull_meV_per_atom": 60, "magnetic_order": "none"}, "notes_on_the_results": {"notes": ["Without the coupling, the valence edge at the zone-boundary point k = (0.5, 0, −0.5) has three levels within 364 meV. With it, the second pair of levels there lies 236 meV lower than the first, and the third 695 meV lower. The closest fit to one threefold level has a split-off energy of 521 meV. That doesn't count as a value, since levels so far apart may be unrelated, and fit by chance.", "Without the coupling, the conduction edge isn't a threefold level that lies clear of the other bands, so it gets no split-off energy.", "Spins at the valence edge: the band's two branches lie 93 meV apart, with their spins roughly along [1 1 1]. The edge is a valley away from the k-points at which time reversal makes them meet, so it has no linear coefficient. Of such points the band comes nearest to the edge at the zone-boundary point k = (0.5, 0, −0.5), 31 meV lower, near which its branches part by 2αk, with α of 0.27 eV Å roughly along [3 1 2], 0.16 roughly along [2 2 −1], and next to nothing at right angles to both.", "Spins at the conduction edge: the band's two branches lie 6.3 meV apart. The edge lies 0.021 Å⁻¹ from Γ, where time reversal makes them meet, and under 1 meV lower than the band there. Near Γ they part by 2αk, with a linear coefficient α of 0.17 eV Å roughly along [1 0 0], 0.09 roughly along [0 2 −3], and next to nothing at right angles to both. The spins mix Rashba's pattern with Dresselhaus's. Their component along any one axis makes up at most 77% of their squared length, with each direction of k weighted by its splitting squared. Rashba's pattern makes up 77% of the spins' squared length, with the same weights.", "The remaining notes are on the crystal's structure and ground state.", "The crystal's relaxation moved far from the starting structure."]}, "run_times": {"this_property": ["r²SCAN single point (10 atoms, 48 k-points): 33 s on 4 vCPUs (Intel Xeon).", "r²SCAN single point (10 atoms, 150 k-points): 23 s on 16 vCPUs (Intel Xeon).", "r²SCAN single point with band energies (10 atoms, 48 k-points, bands at 112 k-points): 17 s on 16 vCPUs (Intel Xeon).", "r²SCAN single point with band energies (10 atoms, 48 k-points, bands at 14 k-points): 83 s on 4 vCPUs (Intel Xeon).", "r²SCAN+SOC single point with band energies (10 atoms, 48 k-points, with a search for the band edges over many further k-points): 81 s on 16 vCPUs (Intel Xeon).", "Together these used 40 vCPU-minutes."]}}